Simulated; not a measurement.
{"series": "Binding of H₃SiO₄⁻, to give Co(III) with n × silicate, at a net charge of +3 − n", "what_changes": "the number of ligands, n", "about": "These values are gathered from the members' own records, and the series may have further members that aren't given here. A pair of members is compared in the methods that have both. The methods disagree on it if two put it in opposite orders, each by more than any stated margin, and it's otherwise too close to tell if one is within that margin. Signs are counted likewise. A percentage is null where the mean size is within the margin. Agreement between methods doesn't show that they're right.", "quantities": [{"quantity": "log₁₀ K of binding, with 12 outer waters", "methods_and_checks": ["Single points in def2-TZVPD and SMD water, with any CCSD(T) in a local approximation (DLPNO) and near its basis limit, on B3LYP-D4's structures and vibrations of the lowest forms that a learned potential proposed, at 25 °C. Any CCSD(T) has ωB97M-V's outer waters. All methods share their arrangements, which scatter by about 6 kJ/mol a solute, so small differences between members may be chance. Against 553 binding constants that were measured, or follow from measured constants, ωB97M-V's values with 12 outer waters were 2.5 powers of ten off on average (50% of their mean size), with a mean error of +1.8. The other methods' average misses were: PBE0-D3(BJ) 3.3, r²SCAN-D4 2.9, CCSD(T) 2.5 (on 131). Between like-charged cases that differ only in the ion or the ligand, the 2741 changes were off by 67% of their measured mean size, and 92% of the 1754 of a power of ten or more had the right sign. Within one oxidation state, the 2708 changes were off by 67% of their measured mean size, and 92% of the 1736 of a power of ten or more had the right sign. The check of ωB97M-V, whose marks were 2 powers of ten, 50% and 85%, was missed."], "members": [{"member": "n = 1", "note": "[Co(H₂O)₆]³⁺ + H₃SiO₄⁻ ⇌ [Co(H₃SiO₄)(H₂O)₅]²⁺ + H₂O.", "ωB97M-V": 6.4, "PBE0-D3(BJ)": 6.0, "r²SCAN-D4": 5.5, "CCSD(T)": 8.1}, {"member": "n = 2", "note": "[Co(H₃SiO₄)(H₂O)₅]²⁺ + H₃SiO₄⁻ ⇌ [Co(H₃SiO₄)₂(H₂O)₄]⁺ + H₂O.", "ωB97M-V": 5.9, "PBE0-D3(BJ)": 4.9, "r²SCAN-D4": 4.8}], "agreement": {"margin": 0.5, "all methods": {"on_each_member's_sign": {"agree": 2, "disagree": 0}, "on_each_pair's_order": {"agree": 0, "disagree": 0, "too_close_to_tell": 1}}, "PBE0-D3(BJ) against ωB97M-V": {"on_each_member's_sign": {"agree": 2, "disagree": 0}, "on_each_pair's_order": {"agree": 0, "disagree": 0, "too_close_to_tell": 1}, "mean_difference": -0.7, "mean_absolute_difference_as_percent_of_the_mean_size": 11.4, "mean_absolute_difference_in_changes_between_members_as_percent_of_their_mean_size": null}, "r²SCAN-D4 against ωB97M-V": {"on_each_member's_sign": {"agree": 2, "disagree": 0}, "on_each_pair's_order": {"agree": 0, "disagree": 0, "too_close_to_tell": 1}, "mean_difference": -1.0, "mean_absolute_difference_as_percent_of_the_mean_size": 16.3, "mean_absolute_difference_in_changes_between_members_as_percent_of_their_mean_size": null}}}, {"quantity": "log₁₀ K of binding, with no outer waters", "methods_and_checks": ["Single points in def2-TZVPD and SMD water, with any CCSD(T) in a local approximation (DLPNO) and near its basis limit, on B3LYP-D4's structures and vibrations of the lowest forms that a learned potential proposed, at 25 °C. Each species' form was chosen by ωB97M-V, allowing for outer waters, and so needn't be its lowest without them, or in another method. Against 553 binding constants that were measured, or follow from measured constants, ωB97M-V's values with no outer waters were 9.3 powers of ten off on average (185% of their mean size), with a mean error of +9.3. The other methods' average misses were: PBE0-D3(BJ) 10.0, r²SCAN-D4 10.1, LC-ωPBE-D3(BJ) 10.4, CCSD(T) 9.1 (on 188). Between like-charged cases that differ only in the ion or the ligand, the 2741 changes were off by 121% of their measured mean size, and 93% of the 1754 of a power of ten or more had the right sign. Within one oxidation state, the 2708 changes were off by 120% of their measured mean size, and 93% of the 1736 of a power of ten or more had the right sign. The check of ωB97M-V, whose marks were 2 powers of ten, 50% and 85%, was missed."], "members": [{"member": "n = 1", "note": "[Co(H₂O)₆]³⁺ + H₃SiO₄⁻ ⇌ [Co(H₃SiO₄)(H₂O)₅]²⁺ + H₂O.", "ωB97M-V": 20.5, "PBE0-D3(BJ)": 21.7, "r²SCAN-D4": 21.9, "LC-ωPBE-D3(BJ)": 21.2, "CCSD(T)": 22.2}, {"member": "n = 2", "note": "[Co(H₃SiO₄)(H₂O)₅]²⁺ + H₃SiO₄⁻ ⇌ [Co(H₃SiO₄)₂(H₂O)₄]⁺ + H₂O.", "ωB97M-V": 17.1, "PBE0-D3(BJ)": 17.2, "r²SCAN-D4": 17.4, "LC-ωPBE-D3(BJ)": 17.6}], "agreement": {"margin": 0.5, "all methods": {"on_each_member's_sign": {"agree": 2, "disagree": 0}, "on_each_pair's_order": {"agree": 1, "disagree": 0}}, "PBE0-D3(BJ) against ωB97M-V": {"on_each_member's_sign": {"agree": 2, "disagree": 0}, "on_each_pair's_order": {"agree": 1, "disagree": 0}, "mean_difference": 0.65, "mean_absolute_difference_as_percent_of_the_mean_size": 3.5, "mean_absolute_difference_in_changes_between_members_as_percent_of_their_mean_size": 32.4}, "r²SCAN-D4 against ωB97M-V": {"on_each_member's_sign": {"agree": 2, "disagree": 0}, "on_each_pair's_order": {"agree": 1, "disagree": 0}, "mean_difference": 0.85, "mean_absolute_difference_as_percent_of_the_mean_size": 4.5, "mean_absolute_difference_in_changes_between_members_as_percent_of_their_mean_size": 32.4}, "LC-ωPBE-D3(BJ) against ωB97M-V": {"on_each_member's_sign": {"agree": 2, "disagree": 0}, "on_each_pair's_order": {"agree": 1, "disagree": 0}, "mean_difference": 0.6, "mean_absolute_difference_as_percent_of_the_mean_size": 3.2, "mean_absolute_difference_in_changes_between_members_as_percent_of_their_mean_size": 5.9}}}, {"quantity": "the product's shortest bond from the centre to that ligand, in Å", "methods_and_checks": ["B3LYP-D4 in C-PCM water, with no outer waters. Each species' form was chosen by ωB97M-V, allowing for outer waters, and so needn't be its lowest without them, or in another method."], "members": [{"member": "n = 1", "note": "In [Co(H₃SiO₄)(H₂O)₅]²⁺.", "B3LYP-D4": 1.858}, {"member": "n = 2", "note": "In [Co(H₃SiO₄)₂(H₂O)₄]⁺.", "B3LYP-D4": 1.864}]}]}